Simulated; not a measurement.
{"formula": "Hf4Rh7Ge6", "space_group": "Im-3m", "property": "plasma frequency and Fermi velocity", "method": {"name": "r²SCAN", "program": "The DFT code and BoltzTraP2 26.3.1", "known_error": "In our tests on 28 metals, its plasma frequencies missed the measured ones by 13% in the median and were mostly too high, most of all in the magnets Fe and FeSn, at 1.7 and 2.6 times the measured."}, "notes": ["BoltzTraP2 interpolated the bands from 47 irreducible k-points. The sums over the Fermi surface are at 300 K, without spin–orbit coupling. The plasma frequency is Drude's, unscreened. All electrons are taken to have one mean free path λ, which isn't calculated. Correlations that make electrons heavier are left out."], "structure": {"cell": {"a": 8.117}, "sites": [["Hf", "8c", 0.25, 0.25, 0.25], ["Rh", "2a", 0, 0, 0], ["Rh", "12d", 0.25, 0, 0.5], ["Ge", "12e", 0.3142, 0, 0]], "relaxed_in": "r²SCAN", "starting_structure": "a calculated one from the Alexandria database"}, "values": {"plasma_frequency_eV": 2.14, "rms_fermi_velocity_1e5_m_per_s": 3.02, "resistivity_times_mean_free_path_1e-16_ohm_m2": 34.6}, "ground_state": {"method": "r²SCAN", "program": "dft", "energy_above_hull_meV_per_atom": 0, "magnetic_order": "none"}, "notes_on_the_results": {"notes": ["On their own k-mesh, these sums have 0.30 states per eV and atom at the Fermi level."]}, "run_times": {"this_property": ["r²SCAN single point with band energies (17 atoms, 6×6×6 k-mesh, bands at 20 k-points): 9 s on 4 vCPUs (AMD EPYC).", "r²SCAN single point with band energies, 2 runs (17 atoms, 6×6×6 k-mesh): 14 s (bands at 47 k-points) and 54 s (bands at 320 k-points) on 16 vCPUs (Intel Xeon).", "BoltzTraP2, band interpolation and Boltzmann transport, 2 runs (17 atoms, 6 bands): 3 s (20 irreducible k-points) and 3 s (47 irreducible k-points) on 4 vCPUs (AMD EPYC).", "Together these used 19 vCPU-minutes."]}}